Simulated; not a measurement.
{"formula": "KCu3S2", "space_group": "C2/m", "property": "relaxed structure and ground state", "method": {"name": "B3LYP", "program": "dft", "in_general": "The crystal is relaxed with density functional theory in a plane-wave PAW code, using B3LYP, a hybrid functional that was fitted to molecules, with a fifth of exact exchange, with spin. DFT starts from a learned potential's guess (PET-MAD or PET-OMat) where that lies near the starting structure, and from the starting structure too where the guess goes far. A few collinear magnetic orders are tried wherever a moment survives, and the relaxation keeps the starting symmetry unless such an order lowers it. All this is at 0 K, for perfectly ordered crystals, without zero-point energy, spin–orbit coupling, a Hubbard U or long-range dispersion forces. Here r²SCAN relaxes each crystal first and searches its magnetic orders. B3LYP then relaxes it again on a coarser k-mesh, and its energy is corrected to the usual mesh by the change that r²SCAN shows between the two. In HSE06, where we tested it, that leaves an error of about 2 meV per atom in an insulator, and up to 20 in a metal. Where both functionals give a crystal no moments and a gap of over 0.15 eV, and r²SCAN shows that the coarser mesh displaces its structure, that is corrected in the same way."}, "structure": {"cell": {"a": 15.355, "b": 4.048, "c": 9.351, "beta": 121.16}, "sites": [["K", "4i", 0.1307, 0, 0.0133], ["Cu", "4i", 0.0905, 0, 0.4185], ["Cu", "4i", 0.3073, 0, 0.6559], ["Cu", "4i", 0.4024, 0, 0.3326], ["S", "4i", 0.1846, 0, 0.7116], ["S", "4i", 0.4693, 0, 0.7347]], "relaxed_in": "B3LYP", "starting_structure": "a measured one from the Crystallography Open Database", "before_relaxation": {"space_group": "C2/m", "cell": {"a": 14.773, "b": 3.946, "c": 8.182, "beta": 113.5}, "sites": [["K", "4i", 0.1346, 0, 0.0433], ["Cu", "4i", 0.0606, 0, 0.4021], ["Cu", "4i", 0.3116, 0, 0.5735], ["Cu", "4i", 0.4036, 0, 0.3564], ["S", "4i", 0.1953, 0, 0.6847], ["S", "4i", 0.4796, 0, 0.7605]]}}, "values": {"volume_Å3_per_atom": 20.72, "density_g_per_cm3": 3.92, "formation_energy_eV_per_atom": -0.643, "band_gap_eV": 1.82, "least_direct_gap_eV": 2.1, "magnetic_order": "none"}, "measured": ["Measured at an unlisted temperature: a = 14.773 Å, b = 3.946 Å, c = 8.182 Å and β = 113.50° (Zeitschrift für Naturforschung B 32, 11, 1977; COD 7221193). The relaxed volume is 13.7% larger. In the measured cell, the relaxed fractional coordinates put every atom within 0.71 Å of its measured place."], "notes_on_the_results": {"notes": ["Relaxed KCu₃S₂: space group C2/m, 12 atoms in the primitive cell, 20.72 Å³ per atom, 3.92 g/cm³", "Neighbours: K has 5 S (2 at 3.22, 1 at 3.33 and 2 at 3.35 Å) [2 more S at 3.97 Å]. Cu1 has 3 S (1 at 2.35 and 2 at 2.37 Å) and 5 Cu (2 at 2.86, 1 at 2.89 and 2 at 3.04 Å) [CuS₃ trigonal plane]. Cu2 has 2 S at 2.20 Å (152° apart) and 3 Cu (2 at 2.86 and 1 at 2.89 Å). Cu3 has 3 S (2 at 2.34 and 1 at 2.36 Å) and 3 Cu (1 at 3.01 and 2 at 3.04 Å). S1 has 4 Cu (1 at 2.20, 2 at 2.34 and 1 at 2.35 Å) and 3 K (1 at 3.33 and 2 at 3.35 Å). S2 has 4 Cu (1 at 2.20, 1 at 2.36 and 2 at 2.37 Å) and 2 K at 3.22 Å. The shortest K–Cu distance is 3.39 Å and K–K 3.89 Å.", "Formation energy: −0.643 eV per atom, from bcc K (space group Im-3m), fcc Cu (space group Fm-3m) and orthorhombic S₈ (space group Fddd).", "Magnetism: no moments. No lower state with moments came from a search in r²SCAN, or from a start with high spins in B3LYP.", "r²SCAN had relaxed the crystal to 17.76 Å³ per atom.", "Band gap (B3LYP): 1.82 eV, indirect, from the zone-boundary point k = (1, 0, −0.5) to Γ. The least direct gap is 2.10 eV, at Γ. On this structure r²SCAN's gap is 0.64 eV, and its least direct gap is 0.89 eV. Here k is in the reciprocal axes of the conventional cell."]}, "run_times": {"this_calculation": ["r²SCAN single point, 4 runs (12 atoms): from 8 s (54 k-points) to 28 s (200 k-points) on 4 vCPUs (AMD EPYC), summing to 71 s.", "r²SCAN single point (12 atoms, 240 k-points): 7 s on 16 vCPUs (AMD EPYC).", "r²SCAN relaxation (12 atoms, 96 k-points, 5 steps): 6 s on 16 vCPUs (AMD EPYC).", "B3LYP single point, 3 runs (12 atoms): from 35 s (48 k-points) to 63 s (48 k-points, spin-polarised) on 16 vCPUs (Intel Xeon), summing to 2.4 min.", "B3LYP single point, 2 runs (12 atoms, 48 k-points): 62 s and 2.5 min (spin-polarised) on 16 vCPUs (AMD EPYC).", "PBEsol+U single point (12 atoms, 16 k-points, spin-polarised): 8 s on 4 vCPUs (AMD EPYC).", "B3LYP relaxation, 2 runs (12 atoms): 40 s (54 k-points, 2 steps) and 2.1 min (48 k-points, 11 steps) on 16 vCPUs (AMD EPYC).", "r²SCAN single point with band energies (12 atoms, 96 k-points, bands at 156 k-points): 30 s on 16 vCPUs (Intel Xeon).", "r²SCAN single point with band energies (12 atoms, 96 k-points, bands at 10 k-points): 11 s on 4 vCPUs (AMD EPYC).", "B3LYP single point with band energies (12 atoms, 60 k-points, bands at 3 k-points): 37 s on 16 vCPUs (AMD EPYC).", "Together these used 2.8 vCPU-hours."]}}